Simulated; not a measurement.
{"formula": "ThP2O7", "space_group": "Pa-3", "property": "relaxed structure and formation energy", "method": {"name": "r²SCAN", "program": "our DFT code", "known_error": "On oxides and halides in our tests, it missed measured formation enthalpies by 0.07 eV per atom and volumes by 1% on average. Its competing phases and elements may have used one too. Put on one zero, their energies agreed within 0.13 meV per atom in nine of ten, but about one magnetic run in fifty ended in another state."}, "notes": ["A learned potential took the relaxation's first steps, and DFT finished it. No distortion of lower symmetry was looked for, except any that an order of spins or orbitals brings, so the crystal may be unstable against one.", "The values with spin–orbit coupling rest on a further run, with no atom moved. All the others leave it out. In our tests on ThN and ThTe, the coupling raised the formation energy by 0.01 eV per atom in our DFT code, but by 0.06 and 0.03 in VASP.", "The hull is built from a list of measured and predicted phases of these elements, in the same method. Most of those were relaxed by a learned potential and then loosely by DFT, which in a few left the potential's cell as it was.", "In our tests the cohesive energies of Th to Cm missed by up to 1 eV per atom.", "A label such as O1 counts that element's sites, in the structure's order.", "The formation energy is relative to fcc Th, black P (measured enthalpies usually start from red P or else from white P, which lies higher) and O₂ molecules.", "A real form can lie above another if it is made at high pressure or temperature. DFT can also misrank two forms, as r²SCAN puts rutile above anatase, and hcp Co above bcc.", "Thorium has no stable isotope, so this crystal is radioactive.", "The gap in r²SCAN is typically 20 to 30% too narrow, by our tests."], "values": {"formation_energy_eV_per_atom": -2.966, "energy_above_hull_meV_per_atom": 19, "cohesive_energy_eV_per_atom": 6.23, "band_gap_eV": 6.08, "gap_is_direct": false, "least_direct_gap_eV": 6.1, "density_g_per_cm3": 3.72, "volume_Å3_per_atom": 18.12, "magnetic_order": "none", "formation_energy_with_spin_orbit_eV_per_atom": -2.967, "band_gap_with_spin_orbit_eV": 6.07, "least_direct_gap_with_spin_orbit_eV": 6.07, "dimensions_of_bonding": 3, "is_polar": false, "nearest_neighbours_Å": {"P–O": 1.52, "Th–O": 2.3}, "neighbours": {"Th": "6 O at 2.30 Å [ThO₆ octahedron]", "P": "4 O (3 at 1.52 and 1 at 1.57 Å)", "O1": "2 P at 1.57 Å (180° apart)", "O2": "1 P at 1.52 Å and 1 Th at 2.30 Å"}, "lowest_mixture_of_other_formulas": [{"formula": "Th4(PO4)4(P2O7)", "space_group": "Pmc2_1", "share_of_atoms": 0.66, "formation_energy_eV_per_atom": -3.131, "structure_is_from": "the Materials Project"}, {"formula": "ThP4O12", "space_group": "P-1", "share_of_atoms": 0.34, "formation_energy_eV_per_atom": -2.702, "structure_is_from": "the Materials Project"}], "energy_above_that_mixture_meV_per_atom": 19}, "measured": ["Measured: density 4.06 g/cm³ (α, cubic, powder)."], "structure": {"cell": {"a": 8.983}, "sites": [["Th", "4a", 0, 0, 0], ["P", "8c", 0.3988, 0.3988, 0.3988], ["O", "4b", 0.5, 0.5, 0.5], ["O", "24d", 0.0557, 0.7392, 0.4291]], "relaxed_in": "r²SCAN", "before_relaxation": {"source": "a calculated one from the Materials Project", "space_group": "Pa-3", "cell": {"a": 8.967}, "sites": [["Th", "4a", 0, 0, 0], ["P", "8c", 0.3989, 0.3989, 0.3989], ["O", "4b", 0.5, 0.5, 0.5], ["O", "24d", 0.0558, 0.7394, 0.4295]]}}, "notes_on_the_results": {"notes": ["Through its 6 O, Th shares corners with 6 P. Through its 4 O, P shares corners with 3 Th and 1 P (P–O–P 180°).", "Another structure of this formula, one built by analogy with a form of UP₂O₇, in space group P2_12_12_1, lies 7 meV per atom below the crystal. That structure has a formation energy of −2.973 eV per atom and 17.4 Å³ per atom, and is listed with 40 atoms in its primitive cell. On its own mesh of k-points, that structure's gap is 6.0 eV in r²SCAN.", "The relaxed crystal is itself among the listed phases, one from the Materials Project, and the Materials Project or the COD lists a sample in its space group.", "No moments survive from a start with parallel spins.", "The band gap is indirect, from X to Γ. The least direct gap lies at a point near k = (0.4, 0, 0). Here k is in the reciprocal axes of the conventional cell."]}, "run_times": {"relaxation_and_ground_state": ["The learned potential PET-MAD, first guess at the structure, which DFT may not use (40 atoms): 21 s on 4 vCPUs (AMD EPYC).", "Our DFT code, r²SCAN single point, 2 runs (40 atoms): 14 s (3×3×3 k-mesh, spin-polarised) and 15 s (54 k-points) on 16 vCPUs (AMD EPYC).", "Our DFT code, r²SCAN single point (40 atoms, 3×3×3 k-mesh): 16 s on 4 vCPUs (AMD EPYC).", "Our DFT code, r²SCAN relaxation (40 atoms, 3×3×3 k-mesh, 5 steps): 14 s on 16 vCPUs (AMD EPYC).", "Our DFT code, r²SCAN single point with band energies, 2 runs (40 atoms, 3×3×3 k-mesh): 15 s (bands at 23 k-points) and 19 s (bands at 32 k-points) on 16 vCPUs (AMD EPYC).", "Our DFT code, r²SCAN+SOC single point with band energies, 2 runs (40 atoms, 3×3×3 k-mesh, bands at 12 k-points): 27 to 34 s each on 16 vCPUs (AMD EPYC).", "Together these used 39 vCPU-minutes."]}}